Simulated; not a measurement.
{"formula": "KNaTiS3", "space_group": "Cmcm", "property": "electric field gradients and quadrupole couplings", "method": {"name": "r²SCAN+rVV10", "program": "dft", "known_error": "In our tests on 74 crystals, 83 quadrupole couplings of various elements lay typically 10% from the measured ones, and within 25% four times in five, though small ones can be far off."}, "notes": ["The gradients are for atoms at rest. Vzz is the tensor's principal value of largest size. A coupling is the size of eQVzz/h, for the isotope's tabulated quadrupole moment Q (Stone, IAEA, INDC(NDS)-0833, 2021). A site's number counts its element's sites in the structure's order.", "The remaining notes are on the crystal's structure and ground state.", "The gap in r²SCAN+rVV10 is typically 20 to 30% too narrow, by our tests."], "caution": "Some of these results are doubtful; see the notes after them.", "values": {"sites": {"K": {"Vzz_1e21_V_per_m2": 1.79, "asymmetry": 0.88, "isotope": "39K", "quadrupole_coupling_size_MHz": 2.61, "highest_NQR_line_MHz": 1.46}, "Na": {"Vzz_1e21_V_per_m2": 0.34, "asymmetry": 0.87, "Vzz_axis": "along b (towards a neighbouring S)", "isotope": "23Na", "quadrupole_coupling_size_MHz": 0.845, "highest_NQR_line_MHz": 0.473}, "Ti": {"Vzz_1e21_V_per_m2": 1.01, "asymmetry": 0.71, "isotope": "49Ti", "quadrupole_coupling_size_MHz": 6.05, "highest_NQR_line_MHz": 1.23}, "S1": {"Vzz_1e21_V_per_m2": -0.47, "asymmetry": 0.94, "isotope": "33S", "quadrupole_coupling_size_MHz": 0.791, "highest_NQR_line_MHz": 0.45}, "S2": {"Vzz_1e21_V_per_m2": 1.93, "asymmetry": 0.96, "isotope": "33S", "quadrupole_coupling_size_MHz": 3.24, "highest_NQR_line_MHz": 1.85}}}, "structure": {"cell": {"a": 7.067, "b": 13.02, "c": 6.606}, "sites": [["K", "4c", 0, 0.2385, 0.25], ["Na", "4c", 0, 0.5713, 0.25], ["Ti", "4c", 0, 0.9451, 0.25], ["S", "4c", 0, 0.7757, 0.25], ["S", "8e", 0.2237, 0, 0]], "relaxed_in": "r²SCAN+rVV10", "starting_structure": "a calculated one, made by putting other elements into a structure from the Materials Project or the Crystallography Open Database and relaxing it with the learned potential PET-OMat"}, "ground_state": {"method": "r²SCAN+rVV10", "program": "dft", "energy_above_hull_meV_per_atom": 39, "magnetic_order": "none"}, "notes_on_the_results": {"notes": ["Where the asymmetry is near 1, Vzz's sign and axis say little."]}, "run_times": {"this_property": ["r²SCAN+rVV10 single point with electric field gradients (12 atoms, 128 k-points): 24 s on 4 vCPUs (Intel Xeon)."]}}